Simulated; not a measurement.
{"formula": "TiGeO4", "space_group": "P2_1/c", "property": "point defect", "of": {"defect": "O vacancy", "site": ["O", "4e", 0.3534, 0.7023, 0.6571]}, "method": {"name": "HSE06 supercell at one k-point, with the atoms held where r²SCAN left them after a search in PBEsol, and corrected for its size", "program": "VASP 6.6.1, with our DFT code for the band gap and the permittivities, and pydefect 0.10.1 for the correction", "known_error": "Seven anion vacancies' levels were 0.5 eV from measured ones on average."}, "notes": ["The remaining notes are on the crystal's structure and ground state.", "The gap in r²SCAN is typically 20 to 30% too narrow, by our tests."], "caution": "Some of these results are doubtful; see the notes after them.", "structure": {"cell": {"a": 5.373, "b": 4.492, "c": 5.347, "beta": 113.47}, "sites": [["Ti", "2a", 0, 0, 0], ["Ge", "2d", 0.5, 0, 0.5], ["O", "4e", 0.1603, 0.1864, 0.3554], ["O", "4e", 0.3534, 0.7023, 0.6571]], "relaxed_in": "r²SCAN", "starting_structure": "a calculated one from the Alexandria database"}, "values": {"host_band_gap_eV": 3.22, "stable_charges": [2, 1, 0], "further_charges_may_be_stable": true, "transition_levels": [{"charges": "+2/+1", "above_valence_band_eV": 3.04, "below_conduction_band_eV": 0.19}, {"charges": "+1/0", "above_valence_band_eV": 3.04, "below_conduction_band_eV": 0.18}]}, "ground_state": {"method": "r²SCAN", "program": "our DFT code", "energy_above_hull_meV_per_atom": 46, "magnetic_order": "none"}, "notes_on_the_results": {"notes": ["Charges from +2 to 0 were calculated, in a supercell of 96 atoms whose images lie 10.7 Å apart. There, at one mean-value k-point, away from Γ, VASP relaxed seven defect structures with PBEsol, and then, with r²SCAN, the best at each charge that the defect held. A relaxation stops, often at its first step in the second functional, once it is predicted to gain under 4 meV more in the first or 8 meV in the second, and that gain is counted. One that runs out of steps may have up to 50 meV left. The size correction (after Kumagai and Oba) uses a static permittivity of 33 to 188 by axis. Of two sites it is on the one that is lowest at a charge of +2, by 0.25 eV in PBEsol. Its other charges were started only there, and on another site its levels may differ.", "VASP then ran HSE06 on four of the defect's structures and on the perfect cell, with the atoms held. Those are the states that were stable in r²SCAN or might become so, and the hybrid hasn't tested any other charge. The valence-band top is the perfect cell's highest level, moved by r²SCAN's step from its k-point to the true top, and the gap of 3.2 eV is HSE06's by our DFT code.", "As the Fermi level rises through the gap, the defect's charge goes from +2 to +1, then 0. (+2/+1) lies 3.04 eV above the valence-band top and 0.19 eV below the conduction-band bottom. (+1/0) lies 3.04 eV above the valence-band top and 0.18 eV below the conduction-band bottom. No negative state was found to be stable in the gap.", "Counting from the valence-band top, the study from r²SCAN's energies, in the same gap, has (+2/0) at 2.87 eV.", "At a charge of +2, its 2 nearest Ge (at first 1.91 Å away) move about 0.25 Å outwards, and its nearest Ti (at first 1.97 Å away) moves about 0.3 Å outwards. At a charge of +1, with one unpaired electron and 84% of the atoms' spin on one Ti, its 2 nearest Ge (at first 1.91 Å away) move about 0.3 Å outwards, and its nearest Ti (at first 1.97 Å away) moves about 0.15 Å outwards. At a charge of 0, its 2 nearest Ge (at first 1.91 Å away) move by up to 0.2 Å inwards, and its nearest Ti (at first 1.97 Å away) moves about 0.25 Å outwards.", "No run was made at a negative charge, since the search stops where PBEsol shows no level of the defect's own for more electrons, so such a state isn't ruled out.", "The charge +1 is stable by only 0.01 eV, which is within this method's error, so it may not be stable at all. In such a compound of Ti, HSE06's gap may be too wide as well as too narrow, and the levels' depths err with it."]}, "run_times": {"this_property": ["Our DFT code, r²SCAN single point (12 atoms, 72 k-points): 7 s on 4 vCPUs (Intel Xeon).", "Our DFT code, HSE06 single point with band energies (12 atoms, 90 k-points, bands at 1 k-point): 43 s on 16 vCPUs (Intel Xeon).", "Our DFT code, r²SCAN single point with band energies (12 atoms, 160 k-points, bands at 4 k-points): 13 s on 4 vCPUs (Intel Xeon).", "Our DFT code, r²SCAN DFPT Γ-point phonons, permittivity and Born charges with their ground state (12 atoms, 120 k-points, further k-points of its own for the field's response): 38 s on 16 vCPUs (AMD EPYC).", "Our DFT code, r²SCAN DFPT Γ-point phonons with their ground state (12 atoms, 480 k-points): 62 s on 16 vCPUs (AMD EPYC).", "pydefect, finite-size charge corrections, 13 runs: 2 to 4 s each on 4 vCPUs, summing to 36 s.", "Its runs, timed or not, include those on the perfect crystal, and the semilocal search for the defect's structures."]}}